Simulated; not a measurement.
{"formula": "AuGeAs", "space_group": "C2", "property": "point defect", "of": {"defect": "Au vacancy"}, "method": {"name": "HSE06 supercell at one k-point, with the atoms held where r²SCAN left them after a search in PBEsol, and corrected for its size", "program": "VASP 6.6.1, with our DFT code for the band gap and the permittivities, and pydefect 0.10.1 for the correction"}, "notes": ["Charges from +1 to −3 were calculated, in a supercell of 48 atoms whose images lie 9.8 Å apart. There, at one mean-value k-point, away from Γ, VASP relaxed 15 defect structures with PBEsol, and then, with r²SCAN, the best at each charge that the defect held. A relaxation stops, often at its first step in the second functional, once it is predicted to gain under 4 meV more in the first or 8 meV in the second, and that gain is counted. One that runs out of steps may have up to 50 meV left. The size correction (after Kumagai and Oba) uses a static permittivity of 16 to 35 by axis.", "VASP then ran HSE06 on three of the defect's structures and on the perfect cell, with the atoms held. Those are the states that were stable in r²SCAN or might become so, and the hybrid hasn't tested any other charge. The valence-band top is the perfect cell's highest level, moved by r²SCAN's step from its k-point to the true top, and the gap of 0.5 eV is HSE06's by our DFT code. These values leave out spin–orbit coupling, which hardly changes the ground state's gap.", "A shallow level's depth isn't the hybrid's own, since the model takes its mass and permittivity from the study in r²SCAN."], "caution": "Some of these results are doubtful; see the notes after them.", "values": {"host_band_gap_eV": 0.45, "stable_charges": [0, -1], "transition_levels": [{"charges": "0/-1", "above_valence_band_eV": 0.0, "below_conduction_band_eV": 0.45, "kind": "shallow acceptor"}]}, "structure": {"cell": {"a": 7.51, "b": 6.267, "c": 6.338, "beta": 118.85}, "sites": [["Au", "4c", 0.2486, 0, 0.2468], ["Ge", "4c", 0.1858, 0.3693, 0.0791], ["As", "4c", 0.1853, 0.1255, 0.5851]], "relaxed_in": "r²SCAN", "starting_structure": "a calculated one from the Materials Project"}, "ground_state": {"method": "r²SCAN", "program": "our DFT code", "energy_above_hull_meV_per_atom": 36, "magnetic_order": "none"}, "notes_on_the_results": {"notes": ["As the Fermi level rises through the gap, the defect's charge goes from 0 to −1. (0/−1) is shallow: no deeper state of its hole was found, and a hydrogen-like model with a calculated band mass of 0.21 free-electron masses binds it by under 0.01 eV. No positive state was found to be stable in the gap.", "Counting from the valence-band top, the study from r²SCAN's energies, in the same gap, has (0/−1) shallow, under 0.01 eV from the valence-band top by a hydrogen-like model.", "At a charge of −1, its 2 nearest Ge (at first 2.49 Å away) move about 0.25 Å inwards, and its 2 nearest As (at first 2.53 Å away) move about 0.2 Å inwards.", "In HSE06 some of the charge is in a band at a charge of 0, so that state is left out.", "These further numbers aren't settled. A state at a charge of 0 isn't counted, since some of the charge is in a band. If it is counted, then by HSE06's own states, at 0, −1 and −2, (0/−1) lies 0.12 eV above the valence-band top. The energy of so spread a hole depends on the cell. At its one k-point, the perfect crystal's highest filled level lies 0.19 eV below the valence-band top, and the hole gains up to 0.13 eV by exchange with itself.", "The remaining notes are on the crystal's structure and ground state.", "The crystal lies 36 meV per atom above another structure of this formula, one from our own calculations in space group Cc.", "In r²SCAN, a gap as narrow as this crystal's is often half the real one, or less."], "on_the_method": {"known_error": "This sort of defect wasn't checked systematically, but donors' levels deeper than 0.1 eV were 0.3 eV from measured ones on average, and anion vacancies' 0.5 eV."}}, "run_times": {"this_property": ["Our DFT code, r²SCAN single point (6 atoms, 75 k-points): 8 s on 4 vCPUs (AMD EPYC).", "Our DFT code, HSE06 single point with band energies, 4 runs (6 atoms, 147 k-points): from 3.0 min (bands at 9 k-points) to 5.5 min (bands at 17 k-points) on 16 vCPUs (AMD EPYC), summing to 18 min.", "Our DFT code, r²SCAN single point with band energies (6 atoms, 144 k-points, bands at 4 k-points): 12 s on 4 vCPUs (AMD EPYC).", "Our DFT code, r²SCAN DFPT Γ-point phonons, permittivity and Born charges with their ground state (6 atoms, 300 k-points, 1,690-point k-mesh for the density and further k-points of its own for the field's response): 3.8 min on 16 vCPUs (AMD EPYC).", "pydefect, finite-size charge corrections, 18 runs: 2 to 3 s each on 4 vCPUs, summing to 40 s.", "Its runs, timed or not, include those on the perfect crystal, and the semilocal search for the defect's structures."]}}